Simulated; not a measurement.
{"formula": "Mg4RhPd3", "space_group": "R-3m", "property": "plasma frequency and Fermi velocity", "method": {"name": "r²SCAN", "program": "The DFT code and BoltzTraP2 26.3.1", "known_error": "In our tests on 28 metals, its plasma frequencies missed the measured ones by 13% in the median and were mostly too high, most of all in the magnets Fe and FeSn, at 1.7 and 2.6 times the measured."}, "notes": ["BoltzTraP2 interpolated the bands from 512 irreducible k-points. The sums over the Fermi surface are at 300 K, without spin–orbit coupling. The plasma frequency is Drude's, unscreened. All electrons are taken to have one mean free path λ, which isn't calculated. Correlations that make electrons heavier are left out."], "structure": {"cell": {"a": 4.429, "c": 21.656}, "sites": [["Mg", "6c", 0, 0, 0.1235], ["Mg", "6c", 0, 0, 0.3736], ["Rh", "3a", 0, 0, 0], ["Pd", "3b", 0, 0, 0.5], ["Pd", "6c", 0, 0, 0.2493]], "relaxed_in": "r²SCAN", "starting_structure": "a calculated one from the Alexandria database"}, "values": {"plasma_frequency_eV": 5.31, "rms_fermi_velocity_1e5_m_per_s": 8.57, "resistivity_times_mean_free_path_1e-16_ohm_m2": 17.2, "lowest_plasma_frequency_eV": 5.28, "highest_plasma_frequency_eV": 5.35, "resistivity_times_mean_free_path_along_best_axis_1e-16_ohm_m2": 17.1, "resistivity_times_mean_free_path_along_worst_axis_1e-16_ohm_m2": 17.3}, "ground_state": {"method": "r²SCAN", "program": "dft", "energy_above_hull_meV_per_atom": 2, "magnetic_order": "none"}, "notes_on_the_results": {"notes": ["The plasma frequency is 5.28 eV in the ab plane and 5.35 along c, with a root mean square of 5.31. On their own k-mesh, these sums have 0.23 states per eV and atom at the Fermi level.", "The resistivity times λ is 17.1 × 10⁻¹⁶ Ω m² in the ab plane and 17.3 along c, with a harmonic mean of 17.2."]}, "run_times": {"this_property": ["r²SCAN single point with band energies, 2 runs (8 atoms, 392 k-points): 10 s (bands at 88 k-points) and 20 s (bands at 169 k-points) on 4 vCPUs (AMD EPYC).", "r²SCAN single point with band energies, 3 runs (8 atoms, 392 k-points): from 9 s to 11 s (both of those: bands at 320 k-points) on 16 vCPUs (AMD EPYC), summing to 30 s.", "BoltzTraP2, band interpolation and Boltzmann transport, 3 runs (8 atoms, 5 bands): from 11 s (88 irreducible k-points) to 14 s (512 irreducible k-points) on 4 vCPUs (Intel Xeon), summing to 36 s.", "Together these used 12 vCPU-minutes."]}}